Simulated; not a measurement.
{"formula": "Ba2InMoO6", "space_group": "R-3m", "property": "relaxed structure and formation energy", "method": {"name": "r²SCAN+U (U = 2.7 eV on Mo)", "program": "dft", "known_error": "On oxides and halides with a U in our tests, it missed measured formation enthalpies by 0.03 eV per atom and volumes by 1% on average. Its competing phases and elements may have used any of our builds. Put on one zero, their energies agreed within 0.13 meV per atom in nine of ten, but about one magnetic run in fifty ended in another state."}, "notes": ["A learned potential took the relaxation's first steps, and DFT finished it. No distortion of lower symmetry was looked for, except any that an order of spins or orbitals brings, so the crystal may be unstable against one.", "The hull is built from a list of measured and predicted phases of these elements, in the same method. Most of those were relaxed by a learned potential and then loosely by DFT, which in a few left the potential's cell as it was.", "The energies of the metals with a U, and of O₂, F₂ and Cl₂, each have a shift that is fitted to measured formation enthalpies.", "A label such as Ba1 counts that element's sites, in the structure's order.", "The formation energy is relative to bcc Ba, tetragonal In, Mo's fitted energy and O₂'s fitted energy.", "Our list of phases has no other structure of this formula, so none was compared.", "The gap in r²SCAN+U may be too narrow, but a U on Mo or W can also open a gap in a crystal that is really a metal.", "r²SCAN+U can choose the wrong magnetic order, or give one to a crystal that really has none.", "A U can give moments to a compound with one d electron that really has none, as it does the metal SrVO₃, and VO₂, whose ions really pair."], "caution": "Some of these results are doubtful; see the notes after them.", "structure": {"cell": {"a": 5.946, "c": 29.203}, "sites": [["Ba", "6c", 0, 0, 0.1303], ["Ba", "6c", 0, 0, 0.2816], ["In", "6c", 0, 0, 0.4054], ["Mo", "3a", 0, 0, 0], ["Mo", "3b", 0, 0, 0.5], ["O", "18h", 0.1551, 0.8449, 0.4597], ["O", "18h", 0.1566, 0.8434, 0.0382]], "relaxed_in": "r²SCAN+U (U = 2.7 eV on Mo)", "before_relaxation": {"source": "a calculated one from the Alexandria database", "space_group": "R-3m", "cell": {"a": 6.03, "c": 29.661}, "sites": [["Ba", "6c", 0, 0, 0.1303], ["Ba", "6c", 0, 0, 0.2811], ["In", "6c", 0, 0, 0.4054], ["Mo", "3a", 0, 0, 0], ["Mo", "3b", 0, 0, 0.5], ["O", "18h", 0.1554, 0.8446, 0.4596], ["O", "18h", 0.1565, 0.8435, 0.0385]]}}, "values": {"formation_energy_eV_per_atom": -2.5, "energy_above_hull_meV_per_atom": 73, "band_gap_eV": 1.08, "gap_is_direct": false, "least_direct_gap_eV": 1.18, "density_g_per_cm3": 6.48, "volume_Å3_per_atom": 14.9, "magnetic_order": "ferromagnetic", "kind_of_order_is_decided_in_this_method": true, "net_moment_μB_per_formula_unit": 1.0, "dimensions_of_bonding": 3, "is_polar": false, "nearest_neighbours_Å": {"Mo–O": 1.96, "In–O": 2.07, "Ba–O": 2.85}, "neighbours": {"Ba1 and Ba2": "12 O at 2.85 to 3.20 Å", "In": "6 O (3 at 2.07 and 3 at 2.25 Å) [InO₆ octahedron, angles 76 to 99°]", "Mo1 and Mo2": "6 O at 1.96 to 1.98 Å [MoO₆ octahedron]", "O1 and O2": "1 Mo at 1.96 to 1.98 Å, 1 In at 2.07 to 2.25 Å (Mo–O–In 81 to 174°) and 4 Ba at 2.85 to 3.20 Å"}, "shortest_distances_of_other_pairs_Å": {"In–Mo": 2.76, "Ba–In": 3.48, "Ba–Mo": 3.59}, "lowest_mixture_of_other_formulas": [{"formula": "Ba3In2MoO9", "space_group": "Immm", "share_of_atoms": 0.75, "formation_energy_eV_per_atom": -2.55, "structure_is_by_analogy": true}, {"formula": "BaMoO3", "space_group": "P4/mmm", "share_of_atoms": 0.25, "formation_energy_eV_per_atom": -2.641, "structure_is_by_analogy": true}], "energy_above_that_mixture_meV_per_atom": 73}, "notes_on_the_results": {"notes": ["Through its 12 O, Ba1 shares faces with 7 Ba, 3 In and 4 Mo, and corners with 9 Ba and 3 In. Through its 12 O, Ba2 shares faces with 7 Ba, 4 In and 3 Mo, and corners with 9 Ba and 3 Mo. Through its 6 O, In shares faces with 7 Ba and 1 Mo, and corners with 3 Ba and 3 Mo. Through its 6 O, Mo1 shares faces with 8 Ba, and corners with 6 In. Through its 6 O, Mo2 shares faces with 6 Ba and 2 In, and corners with 6 Ba.", "Occupations of the d shells' natural orbitals, out of 1 for each spin, with U = 2.7 eV on Mo: Mo1, majority 0.96, 0.39 × 2, 0.33 × 2 and minority 0.37 × 2, 0.30 × 2, 0.24; Mo2, majority 0.98, 0.40 × 2, 0.35 × 2 and minority 0.38 × 2, 0.30 × 2, 0.23.", "The electrons with a U may settle in several states, and this is the lowest that a search found in this cell.", "The band gap is indirect, from a point near k = (0.33, 0.33, 0) to the zone-boundary point k = (0, 0.5, 1). Both edges of the gap belong to the majority spin. The least direct gap within one spin lies at a point near k = (0.14, 0.43, 0.5). Here k is in the reciprocal axes of the conventional cell."]}, "run_times": {"relaxation_and_ground_state": ["The learned potential PET-MAD, first guess at the structure, which DFT may not use (20 atoms): 14 s on 4 vCPUs (Intel Xeon).", "r²SCAN+U single point (20 atoms, 32 k-points, spin-polarised): 35 s on 4 vCPUs (AMD EPYC).", "r²SCAN+U search for the lowest filling of the orbitals, 2 runs (20 atoms, 16 k-points, spin-polarised, light settings): 8 s to 3.9 min each on 4 vCPUs (AMD EPYC).", "r²SCAN+U single point, 10 runs: from 9 s (20 atoms, 25 k-points, spin-polarised, light settings) to 22 s (40 atoms, 16 k-points, spin-polarised, light settings) on 4 vCPUs (AMD EPYC), summing to 2.3 min.", "r²SCAN+U single point, 12 runs (spin-polarised): from 14 s (40 atoms, 18 k-points, light settings) to 6.8 min (80 atoms, 64 k-points) on 16 vCPUs (AMD EPYC), summing to 15 min.", "r²SCAN+U relaxation (20 atoms, 64 k-points, spin-polarised, 6 steps): 14 s on 16 vCPUs (AMD EPYC).", "r²SCAN+U single point with band energies, 3 runs (20 atoms, 256 k-points, spin-polarised): from 18 s (bands at 19 k-points) to 23 s (bands at 39 k-points) on 16 vCPUs (AMD EPYC), summing to 64 s.", "Together these used 4.9 vCPU-hours."]}}